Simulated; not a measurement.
{"fragment": "NBN", "formula": "BN2", "face": "Mo(110)", "about": "Part of a survey of atoms and small clusters of C, B, Si and P, some with N or O, which a precursor or co-reactant might leave in the thermal atomic layer deposition of Mo on itself. The slab was cut from the crystal at rev-vdW-DF2's lattice (a = 3.149 Å), and is 6.7 Å thick, with its lowest 50% of atoms held. In rev-vdW-DF2's tests of this slab with Cl, CO and an adatom, a finer k-mesh than the energies' moved an energy of adsorption by up to 0.03 eV (1.5%), a wider cell (where the site was the same) by 0.02 eV (0.8%), and more held layers by 0.02 eV (0.9%), where the percentages are of those energies' mean size. ", "method": "Plane-wave PAW DFT. rev-vdW-DF2 made the structures and vibrations, from starts that learned potentials proposed, and r²SCAN+rVV10, optB88-vdW and RPBE are single points on those structures. optB88-vdW is close kin to rev-vdW-DF2, so their agreement shows little, and RPBE has no dispersion, so it binds large fragments too weakly. A star marks what is adsorbed. Each fragment is alone in its cell on a clean face, where a film that grows is crowded and rough. Energies are electronic, with no zero-point energy unless they say so. The slab is Mo64, with its lowest 32 atoms held, in a cell of 1.12 nm² by 22.5 Å, with a dipole correction. Its k-mesh is 2×2 shifted for structures and 3×3 for energies, which are extrapolated from a Gaussian smearing of 0.2 eV. Each energy had a search for lower electronic states. rev-vdW-DF2's also tested for a magnet, and the other methods have spin only where it found one. Free molecules and solids were relaxed in rev-vdW-DF2 too, in cells and meshes of their own, and each method has one cutoff for them and the slab. Atoms count as bonded within 1.22 times the sum of their covalent radii plus 0.1 Å, and hollows of different stacking aren't told apart. Wavenumbers are with the slab held still, so by the reduced mass the stretch of a bond to one of its atoms is too low, by up to about half where that atom is much the lighter.", "search": "The learned potential PET-MAD relaxed 112 starts, which were made by docking it at random sites. It then tried 64 changes to the lowest. Another learned potential relaxed 144 more starts. DFT relaxed 2 of the proposed structures.", "known_errors": ["Against 9 binding energies of H, O and small molecules on Ru, Rh and Ir, derived from measurements, the mean absolute error was 0.33 eV (29% of the mean size) in rev-vdW-DF2, 0.49 (43%) in r²SCAN+rVV10, 0.33 (29%) in optB88-vdW and 0.29 (25%) in RPBE. In rev-vdW-DF2, all of them were too strong. RPBE's error is mostly that of NH₃ and two alkanes, which it binds too weakly or not at all. In rev-vdW-DF2, 7 differences between them of over 0.2 eV (0.61 on average) were 25% off, and 100% had the right sign. So rev-vdW-DF2 missed our pass mark (0.2 eV and 25%, with differences under 50% off and 85% right in sign). Trends between faces are barely tested. No measured case had a halogen, a precursor or a large ligand, or was on Mo or a compound.", "No measured case had B, Si, P, a bare cluster or a C–C scission, and the error in an energy of formation grows with each atom.", "A random 75 early fragments were searched again, about three times as hard and from another seed. In rev-vdW-DF2 that found a state over 0.1 eV lower (3% of a mean formation energy) in 6 of them, by at most 0.8 eV. The larger ones among them had had about 50 to 65 starts on PET-MAD, where later ones have 112."], "formation_energy_eV": {"reaction": "2 NH3(g) + BH3(g) → NBN* + 4.5 H2(g)", "rev-vdW-DF2": -3.15, "r²SCAN+rVV10": -3.12, "optB88-vdW": -3.1, "RPBE": -2.06, "range": "1.09 eV, 38% of their mean size (0.05 eV without RPBE)", "signs": "agree"}, "in_rev-vdW-DF2": {"bonded": "N to 3 Mo (×2); B to 3 Mo", "bonds_to_the_slab_Å": {"N1–Mo(s)": [2.07, 2.12, 2.19], "B2–Mo(s)": [2.25, 2.27, 2.4], "N3–Mo(s)": [2.1, 2.14, 2.17]}, "own_bonds_Å": {"N1–B2": 1.43, "B2–N3": 1.44}, "bader_charge_e": -1.9, "bader_charges_e": {"N1": -1.64, "B2": 1.37, "N3": -1.63}, "work_function_eV": {"clean": 4.84, "with_it": 4.87}, "d_band_centre_of_the_bonded_atoms_when_clean_eV": -0.21, "largest_move_of_a_slab_atom_Å": 0.21, "wavenumbers_cm-1": "314 347 359 404 450 534 544 899 1193", "poses_and_their_eV_above_it_on_the_structures_mesh": [["N to 3 Mo (×2); B to 3 Mo", 0.0], ["N to 3 Mo (×2); B to 3 Mo", 0.4]], "structure_Å": "N1 0.00 0.00 1.35; B2 1.00 -1.00 1.55; N3 0.96 -2.43 1.36; Mo(s) -1.31 0.98 0.09; Mo(s) -0.50 -1.65 0.00; Mo(s) 1.49 0.85 0.10; Mo(s) 2.55 -1.74 0.06; Mo(s) 0.67 -4.12 0.16"}, "run_times": ["a search for a fragment's poses with the learned potential PET-MAD (67 atoms): 240 s on 16 vCPUs (AMD EPYC).", "relaxations with a learned potential, and not DFT (67 atoms): 10 s on one shared H100.", "rev-vdW-DF2 relaxation of a slab, 3 runs (64 to 67 atoms): 29 to 110 s each on 16 vCPUs (AMD EPYC, Intel Xeon).", "rev-vdW-DF2 single point on a slab, with a search for lower electronic states, 3 runs (64 to 67 atoms): 19 to 242 s each on 16 vCPUs (AMD EPYC).", "r²SCAN+rVV10 single point on a slab, with a search for lower electronic states, 2 runs (64 to 67 atoms): 123 to 192 s each on 16 vCPUs (AMD EPYC, Intel Xeon).", "optB88-vdW single point on a slab, with a search for lower electronic states, 2 runs (64 to 67 atoms): 37 to 72 s each on 16 vCPUs (AMD EPYC, Intel Xeon).", "RPBE single point on a slab, with a search for lower electronic states, 2 runs (64 to 67 atoms): 32 to 176 s each on 16 vCPUs (AMD EPYC, Intel Xeon).", "rev-vdW-DF2 force constants of an adsorbate by finite differences in the DFT code (67 atoms): 874 s on 16 vCPUs (Intel Xeon)."]}